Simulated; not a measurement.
{"formula": "SrGeOSe2", "space_group": "P2_12_12_1", "property": "lattice thermal conductivity", "of": {"temperature_K": 600}, "method": {"name": "the phonons' Boltzmann equation with three-phonon, four-phonon and isotope scattering, and wave-like tunnelling between branches, on forces from r²SCAN", "program": "The DFT code, phono3py 4.13 and FourPhonon 1.3, with our own scripts for the force constants", "known_error": "In our test of r²SCAN near 300 K on 7 crystals with such strongly damped phonons, it was typically a factor of 1.4 from the measured value, and mostly too low."}, "notes": ["The crystal is taken as perfectly ordered, and any mixing of its elements on one kind of site, as in a solid solution, would usually lower the conductivity, and greatly if their masses differ widely.", "The conductivity is a mean over directions, for the perfect lattice as it is at 0 K, whether or not that survives to this temperature.", "The force constants were fitted to the forces in 70 randomly displaced supercells, with Born charges found by perturbation theory with r²SCAN.", "The strongest bonds set the cubic forces' share, which says little of a loosely held atom.", "The carriers' medians are weighted by the heat that each mode carries, and that of the free path needn't be the product of the other two. These medians follow whichever modes still carry the heat, so more scattering can raise them.", "Branches are counted from the lowest at each wavevector.", "The phonons' mesh has 385 wavevectors, and a listed mode's share of the heat is that of all its equivalent wavevectors together. The modes nearest Γ also stand for the longer waves that the mesh misses, so their shares, and those of the lowest frequencies, depend on the mesh. The four-phonon rates are sampled at random, so the lifetime and share of a mode that is scattered mostly that way can be far off.", "Tunnelling between branches is in the conductivity, and is left out of the shares of the heat and of the medians.", "The grains' walls are taken to scatter every phonon. The values by axis within one grain have the bulk crystal's tunnelling.", "An element's sites are numbered in the order in which the structure lists them.", "Wavevectors q are in the reciprocal axes of the conventional cell.", "The remaining notes are on the crystal's structure and ground state.", "The gap in r²SCAN is typically 20 to 30% too narrow, by our tests."], "caution": "Some of these results are doubtful; see the notes after them.", "values": {"conductivity_W_per_m_K": 0.63, "conductivity_by_axis_W_per_m_K": {"a": 0.83, "b": 0.52, "c": 0.53}, "isotopically_pure_conductivity_W_per_m_K": 0.63, "conductivity_in_100_nm_grains_W_per_m_K": 0.57, "conductivity_by_axis_within_one_100_nm_grain_W_per_m_K": {"a": 0.76, "b": 0.47, "c": 0.47}, "frequency_below_which_heat_is_carried_in_100_nm_grains_cm-1": {"50%": 40, "90%": 231}, "percent_of_heat_by_the_lowest_three_branches_in_100_nm_grains": 49, "lattice_thermal_diffusivity_mm2_per_s": 0.39, "isochoric_heat_capacity_MJ_per_m3_K": 1.6, "heat_carriers": {"median_free_path_nm": 4.5, "median_speed_km_per_s": 1.6, "median_lifetime_ps": 3.3, "percent_of_heat_capacity_that_carries_half_the_heat": 1.1}, "frequency_below_which_heat_is_carried_cm-1": {"50%": 33, "90%": 228}, "percent_of_heat_by_frequency_cm-1": {"0 to 50": 62, "50 to 100": 12, "100 to 150": 5, "150 to 200": 6, "200 to 250": 10, "250 to 300": 0, "300 to 350": 1, "over 350": 5}, "percent_of_heat_by_branch": {"1": 24, "2": 17, "3": 15, "4": 3, "5": 2, "6": 2, "7 to 60": 37}, "modes_that_carry_the_most_heat": [{"branch": 1, "at": "q = (1/11, 0, 1/5)", "equivalent_wavevectors": 4, "frequency_cm-1": 14, "speed_km_per_s": 1.6, "lifetime_ps": 52, "percent_of_heat": 4.3}, {"branch": 1, "at": "q = (1/11, 1/7, 1/5)", "equivalent_wavevectors": 8, "frequency_cm-1": 18, "speed_km_per_s": 1.8, "lifetime_ps": 15, "percent_of_heat": 2.9}, {"branch": 3, "at": "q = (1/11, 0, 0)", "equivalent_wavevectors": 2, "frequency_cm-1": 18, "speed_km_per_s": 2.7, "lifetime_ps": 19, "percent_of_heat": 2.9}, {"branch": 3, "at": "q = (0, 0, 1/5)", "equivalent_wavevectors": 2, "frequency_cm-1": 16, "speed_km_per_s": 2.9, "lifetime_ps": 18, "percent_of_heat": 2.4}, {"branch": 2, "at": "q = (0, 1/7, 0)", "equivalent_wavevectors": 2, "frequency_cm-1": 13, "speed_km_per_s": 2.2, "lifetime_ps": 29, "percent_of_heat": 2.4}, {"branch": 1, "at": "q = (1/11, 1/7, 0)", "equivalent_wavevectors": 4, "frequency_cm-1": 17, "speed_km_per_s": 1.9, "lifetime_ps": 16, "percent_of_heat": 2.0}, {"branch": 3, "at": "q = (0, 1/7, 0)", "equivalent_wavevectors": 2, "frequency_cm-1": 21, "speed_km_per_s": 3.3, "lifetime_ps": 9.0, "percent_of_heat": 1.8}, {"branch": 1, "at": "q = (0, 0, 1/5)", "equivalent_wavevectors": 2, "frequency_cm-1": 12, "speed_km_per_s": 2.2, "lifetime_ps": 22, "percent_of_heat": 1.7}], "heat_capacity_weighted_anharmonic_linewidth_percent_of_frequency": 5.3, "cubic_forces_at_classical_thermal_displacements_percent_of_harmonic": 25, "four_phonon_percent_of_heat_carrying_phonons_scattering": 15, "tunnelling_percent_of_conductivity": 32}, "structure": {"cell": {"a": 4.695, "b": 8.38, "c": 12.666}, "sites": [["Sr", "4a", 0.0816, 0.0668, 0.146], ["Ge", "4a", 0.2325, 0.3393, 0.5671], ["O", "4a", 0.0209, 0.82, 0.0384], ["Se", "4a", 0.0777, 0.2502, 0.7297], ["Se", "4a", 0.079, 0.4132, 0.0324]], "relaxed_in": "r²SCAN", "starting_structure": "a calculated one from the Open Quantum Materials Database"}, "ground_state": {"method": "r²SCAN", "program": "dft", "energy_above_hull_meV_per_atom": 0, "magnetic_order": "none"}, "notes_on_the_results": {"notes": ["The conductivity would be 17% higher without four-phonon scattering, and unchanged in the relaxation-time approximation.", "Our own correction for the longest sound waves, which phono3py's mesh samples poorly, gives 9% of the conductivity.", "Tunnelling isn't calculated again for the mean values without four-phonon scattering, with one isotope of each element and in grains, but is held at 0.20 W/(m K).", "By the fitted force constants, the lowest optical mode at Γ is 32 cm⁻¹, with 52% of its kinetic energy on Sr and 46% on Se (27% on Se2 and 19% on Se1); and the lowest mode of the waves that double the cell, at q = (0, 0, 1/2), is 28 cm⁻¹, with 42% of its kinetic energy on Se (25% on Se2 and 18% on Se1), 36% on Sr and 18% on Ge. Under 40 cm⁻¹ the fit can be off by tens of cm⁻¹, and can hide a weak instability.", "At 600 K its phonons are strongly damped. Heat then also shifts their frequencies, which is left out, and can change the value by a third or more.", "A separate calculation of its harmonic spectrum, by frozen waves, found no imaginary mode at its own wavevectors."]}, "run_times": {"this_property": ["Drawing of randomly displaced supercells: 2 s on 4 vCPUs (AMD EPYC).", "r²SCAN single point, 66 runs: from 12 s (60 atoms, 3 k-points) to 49 s (100 atoms, 6 k-points) on 16 vCPUs (AMD EPYC), summing to 24 min.", "r²SCAN single point, 8 runs (60 atoms, 2 k-points): 25 to 32 s each on 4 vCPUs (AMD EPYC), summing to 3.9 min.", "r²SCAN DFPT permittivity and Born charges with their ground state (20 atoms, 36 k-points, further k-points of its own for the field's response): 46 s on 16 vCPUs (AMD EPYC).", "phono3py and FourPhonon, phonon Boltzmann transport with three-phonon scattering and randomly sampled four-phonon processes, after a fit of force constants to given forces (20 atoms, 385 three-phonon q-points): 4.5 min on 16 vCPUs (Intel Xeon).", "Together these used 8.0 vCPU-hours."]}}